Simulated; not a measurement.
{"material": "amorphous Ba₀.₈Ge₀.₂O₁.₂ on GaSb", "family": "amorphous insulators on silicon, germanium and other cubic channels", "design": {"channel": "GaSb", "host": "Ba", "guest": "Ge", "share": 0.2, "nitrogen": 0}, "what": "one periodic stack of amorphous Ba₀.₈Ge₀.₂O₁.₂ and GaSb(001), with two interfaces", "formula": "Ba52Ga48Ge13O90Sb40", "method": "A stack is periodic, with two abrupt interfaces on GaSb(001), and has no native oxide, interlayer, hydrogen or fixed charge. Both of the channel's faces end in Ga. The insulator has just enough extra anions to take the electrons of the faces' cut bonds. The insulator was melted and quenched between the faces by the learned potential PET-MAD, with every mass set to 25 u, under restraints that keep the channel whole, its back bonds free of anions, the anions apart and the film unpolarised. Then r²SCAN relaxed it for up to about eight steps at one k-point, with the channel's inner planes held, and lined up the two sides by the potentials at their atoms. The insulator's edges are medians over 6 cells of the glass alone, which PET-MAD quenched and r²SCAN relaxed. They are from PBE0 with 1/ε∞ of exact exchange, in one snapshot of PET-MAD's zero-point and 300 K vibrations. The channel's edges are HSE06's at r²SCAN's lattice, with the valence edge raised as spin–orbit coupling raises r²SCAN's. The code is our DFT code, but for the channel's lattice and spin–orbit shift and the glass's ε∞, which are VASP's.", "check_against_measurements": {"summary": "This method failed its check, against internal photoemission from one group on 12 channels and photoemission from seven groups on silicon. Between channels, a change in the insulator's conduction edge over the channel's valence edge was 0.68 eV off (root mean square), where 0.5 was allowed and predicting no change gives 0.70. A change of insulator was 0.69 eV off for electrons, against 0.64, and 0.87 for holes, against 0.92. Without silica, both were about twice as far off as predicting no change. Against internal photoemission, the conduction edges of insulators other than silica lay 0.5 eV too low on silicon, on average, and 0.5 eV too high on germanium. Barriers for holes were 0.7 eV too high on average, and Al₂O₃'s and HfO₂'s on silicon 0.9 to 2.3 eV too high. Nine of the alloy channels weren't compared, SiGe among them. The channel's gap, which the barrier for electrons subtracts, is unchecked, as are the density, the permittivity and the bonds.", "properties": {}}, "caveats": ["The potential feels no long-range field, and it sets where the ions near the interface end up, and so the interface's dipole. Melting eight pairs again in r²SCAN moved their mean barriers by up to 0.7 eV, and the standard errors leave that out.", "A stack has a gap if r²SCAN gives it over 0.3 eV at its one k-point. The others are averaged in, and the mean is unsound if they are the majority.", "By our own rule, a cell is partly crystallised if its cations' strongest Bragg peak is over half a perfect crystal's. Glassy ones have 0.15 to 0.4 of it, and some lie between.", "The hybrid's gaps of these glasses can miss those of real films by about 2 eV either way. Silica's is 9.9 eV against a measured 8.9 (Afanas'ev and Stesmans, 2000)."], "this_stack": {"electron_barrier_ev": 2.096, "hole_barrier_ev": 2.058, "r2scan_gap_at_one_k_point_ev": 0.082}, "mean_of_all_stacks": {"electron_barrier_ev": 1.635, "hole_barrier_ev": 2.52, "percent_with_a_gap": 90.0}, "partly_crystallised": false, "strongest_bragg_peak_of_the_cations": 0.24, "mean_atom_of_the_channel_faces": {"bonds_to_insulator_anions": 1.938, "bonds_to_insulator_cations": 0.0, "bonds_along_the_face": 0.0, "share_with_under_four_bonds": 0.062}, "largest_force_left_ev_angstrom": 0.036, "quench_ps": 14.1, "structure_from_learned_potential": {"lattice_angstrom": [[12.272, 0.0, 0.0], [0.0, 12.272, 0.0], [0.0, 0.0, 39.837]], "sites_fractional": [["Ga", 0.0201, 0.0409, 0.3923], ["Ga", 0.2179, 0.2295, 0.3875], ["Ga", 0.9628, 0.4706, 0.3895], ["Ga", 0.2747, 0.7766, 0.3878], ["Ga", 0.4553, 0.9557, 0.3729], ["Ga", 0.758, 0.2758, 0.3843], ["Ga", 0.5239, 0.5374, 0.3935], ["Ga", 0.7319, 0.7229, 0.3893], ["Sb", 0.1173, 0.3755, 0.3483], ["Sb", 0.3669, 0.1299, 0.347], ["Sb", 0.1242, 0.886, 0.3505], ["Sb", 0.3782, 0.6288, 0.3494], ["Sb", 0.6185, 0.3899, 0.3481], ["Sb", 0.8771, 0.132, 0.3482], ["Sb", 0.6317, 0.8699, 0.3476], ["Sb", 0.8729, 0.6222, 0.3482], ["Ga", 0.9998, 0.2503, 0.3082], ["Ga", 0.2472, 0.9988, 0.3082], ["Ga", 0.0024, 0.7534, 0.3106], ["Ga", 0.2502, 0.501, 0.3103], ["Ga", 0.5028, 0.2543, 0.3094], ["Ga", 0.7535, 0.0043, 0.3094], ["Ga", 0.5004, 0.7488, 0.3085], ["Ga", 0.7493, 0.5013, 0.3083], ["Sb", 0.125, 0.125, 0.2695], ["Sb", 0.375, 0.375, 0.2695], ["Sb", 0.125, 0.625, 0.2695], ["Sb", 0.375, 0.875, 0.2695], ["Sb", 0.625, 0.125, 0.2695], ["Sb", 0.875, 0.375, 0.2695], ["Sb", 0.625, 0.625, 0.2695], ["Sb", 0.875, 0.875, 0.2695], ["Ga", 0.0, 0.0, 0.231], ["Ga", 0.25, 0.25, 0.231], ["Ga", 0.0, 0.5, 0.231], ["Ga", 0.25, 0.75, 0.231], ["Ga", 0.5, 0.0, 0.231], ["Ga", 0.75, 0.25, 0.231], ["Ga", 0.5, 0.5, 0.231], ["Ga", 0.75, 0.75, 0.231], ["Sb", 0.125, 0.375, 0.1925], ["Sb", 0.375, 0.125, 0.1925], ["Sb", 0.125, 0.875, 0.1925], ["Sb", 0.375, 0.625, 0.1925], ["Sb", 0.625, 0.375, 0.1925], ["Sb", 0.875, 0.125, 0.1925], ["Sb", 0.625, 0.875, 0.1925], ["Sb", 0.875, 0.625, 0.1925], ["Ga", 0.0, 0.25, 0.154], ["Ga", 0.25, 0.0, 0.154], ["Ga", 0.0, 0.75, 0.154], ["Ga", 0.25, 0.5, 0.154], ["Ga", 0.5, 0.25, 0.154], ["Ga", 0.75, 0.0, 0.154], ["Ga", 0.5, 0.75, 0.154], ["Ga", 0.75, 0.5, 0.154], ["Sb", 0.125, 0.125, 0.1155], ["Sb", 0.375, 0.375, 0.1155], ["Sb", 0.125, 0.625, 0.1155], ["Sb", 0.375, 0.875, 0.1155], ["Sb", 0.625, 0.125, 0.1155], ["Sb", 0.875, 0.375, 0.1155], ["Sb", 0.625, 0.625, 0.1155], ["Sb", 0.875, 0.875, 0.1155], ["Ga", 0.9988, 0.002, 0.076], ["Ga", 0.2485, 0.2523, 0.0768], ["Ga", 0.0023, 0.4978, 0.0755], ["Ga", 0.2491, 0.7509, 0.0758], ["Ga", 0.5031, 0.9969, 0.076], ["Ga", 0.754, 0.2459, 0.076], ["Ga", 0.498, 0.5026, 0.0784], ["Ga", 0.7508, 0.7498, 0.0767], ["Sb", 0.134, 0.3798, 0.036], ["Sb", 0.3735, 0.1253, 0.039], ["Sb", 0.1253, 0.8804, 0.0372], ["Sb", 0.3825, 0.6286, 0.0387], ["Sb", 0.6213, 0.3758, 0.0418], ["Sb", 0.8793, 0.1257, 0.0349], ["Sb", 0.6323, 0.8759, 0.0369], ["Sb", 0.8714, 0.6219, 0.0378], ["Ga", 0.0299, 0.2371, 0.9968], ["Ga", 0.2302, 0.0352, 0.9976], ["Ga", 0.9757, 0.7683, 0.0009], ["Ga", 0.2915, 0.483, 0.9978], ["Ga", 0.4802, 0.2715, 0.0031], ["Ga", 0.7771, 0.9726, 0.9947], ["Ga", 0.5266, 0.732, 0.998], ["Ga", 0.7168, 0.5178, 0.0019], ["O", 0.7882, 0.7824, 0.4265], ["O", 0.1027, 0.4812, 0.586], ["Ge", 0.6908, 0.9631, 0.5281], ["O", 0.735, 0.4589, 0.718], ["O", 0.9762, 0.8418, 0.7759], ["O", 0.4692, 0.4798, 0.4317], ["Ba", 0.1136, 0.7433, 0.593], ["Ge", 0.5, 0.851, 0.7201], ["O", 0.7655, 0.8872, 0.4992], ["Ge", 0.4083, 0.0929, 0.7077], ["Ge", 0.9127, 0.968, 0.7824], ["Ge", 0.4533, 0.2996, 0.6535], ["O", 0.3166, 0.308, 0.6419], ["O", 0.3506, 0.0305, 0.4995], ["O", 0.9569, 0.0466, 0.8961], ["O", 0.9782, 0.302, 0.9594], ["O", 0.7725, 0.1233, 0.6357], ["Ba", 0.6309, 0.4471, 0.6077], ["O", 0.9581, 0.6797, 0.4989], ["Ba", 0.9759, 0.5393, 0.6404], ["O", 0.4778, 0.2287, 0.5027], ["Ge", 0.4689, 0.09, 0.5153], ["O", 0.7464, 0.4598, 0.9611], ["Ba", 0.251, 0.3797, 0.8457], ["O", 0.0358, 0.7207, 0.962], ["O", 0.2449, 0.7691, 0.8944], ["Ba", 0.2458, 0.9854, 0.5659], ["O", 0.4601, 0.084, 0.5593], ["O", 0.8165, 0.9942, 0.7498], ["O", 0.1212, 0.4792, 0.8865], ["Ba", 0.609, 0.7488, 0.4695], ["Ba", 0.2589, 0.7639, 0.9576], ["Ba", 0.779, 0.6698, 0.9353], ["Ba", 0.6078, 0.044, 0.6038], ["O", 0.7268, 0.0257, 0.9552], ["O", 0.7327, 0.4095, 0.7893], ["O", 0.6621, 0.6686, 0.6129], ["O", 0.5042, 0.4291, 0.6634], ["O", 0.8905, 0.7245, 0.6079], ["Ba", 0.0914, 0.05, 0.8456], ["Ba", 0.8456, 0.7322, 0.8201], ["Ba", 0.2632, 0.8295, 0.6592], ["O", 0.4379, 0.7133, 0.505], ["O", 0.4512, 0.4963, 0.5749], ["Ba", 0.5497, 0.2225, 0.8629], ["O", 0.1798, 0.2073, 0.8763], ["O", 0.2584, 0.5473, 0.9582], ["O", 0.2082, 0.176, 0.5824], ["Ge", 0.9978, 0.5125, 0.8657], ["O", 0.0704, 0.1911, 0.5079], ["O", 0.8986, 0.5382, 0.8974], ["O", 0.4399, 0.7588, 0.6931], ["O", 0.4668, 0.7969, 0.9624], ["O", 0.8537, 0.3749, 0.4044], ["O", 0.1681, 0.7141, 0.5294], ["Ba", 0.033, 0.2857, 0.5651], ["Ba", 0.0506, 0.5132, 0.9488], ["O", 0.0065, 0.6247, 0.8395], ["O", 0.8202, 0.156, 0.4778], ["Ba", 0.723, 0.0445, 0.693], ["O", 0.6768, 0.6021, 0.5052], ["Ge", 0.0505, 0.7786, 0.5144], ["O", 0.7615, 0.0615, 0.5518], ["Ge", 0.6192, 0.7019, 0.8687], ["Ba", 0.8316, 0.2243, 0.7827], ["O", 0.2441, 0.9344, 0.8239], ["O", 0.7565, 0.8769, 0.6436], ["O", 0.7983, 0.352, 0.6573], ["Ba", 0.2791, 0.5111, 0.6202], ["Ba", 0.3127, 0.2168, 0.9254], ["O", 0.9904, 0.8572, 0.5471], ["Ba", 0.303, 0.8301, 0.4761], ["O", 0.3809, 0.3698, 0.9852], ["O", 0.6334, 0.1706, 0.7994], ["Ge", 0.8337, 0.2495, 0.6267], ["O", 0.3214, 0.8099, 0.6004], ["O", 0.8785, 0.8688, 0.9824], ["O", 0.4683, 0.0839, 0.8991], ["O", 0.259, 0.4309, 0.4908], ["O", 0.7418, 0.2343, 0.7212], ["Ba", 0.0378, 0.9592, 0.9436], ["O", 0.7243, 0.7906, 0.8818], ["Ba", 0.7668, 0.008, 0.8844], ["Ba", 0.7452, 0.4419, 0.8556], ["Ba", 0.2447, 0.5005, 0.4311], ["O", 0.7951, 0.3087, 0.5882], ["O", 0.4951, 0.7648, 0.8587], ["Ba", 0.4799, 0.7278, 0.5702], ["O", 0.635, 0.8743, 0.558], ["O", 0.3811, 0.8772, 0.4032], ["O", 0.3202, 0.5822, 0.8298], ["Ba", 0.8409, 0.7741, 0.723], ["Ba", 0.0008, 0.7697, 0.4309], ["O", 0.2769, 0.9862, 0.957], ["O", 0.6738, 0.1987, 0.4127], ["O", 0.9522, 0.9841, 0.4281], ["Ba", 0.3664, 0.6004, 0.8904], ["O", 0.9734, 0.2185, 0.6255], ["Ba", 0.7473, 0.0178, 0.4378], ["O", 0.6388, 0.828, 0.7275], ["O", 0.4102, 0.3673, 0.8888], ["O", 0.0199, 0.5206, 0.4284], ["O", 0.6257, 0.6354, 0.4077], ["Ba", 0.8248, 0.5349, 0.4659], ["O", 0.7357, 0.2487, 0.8898], ["O", 0.6593, 0.6349, 0.8315], ["Ba", 0.2474, 0.2176, 0.4818], ["O", 0.1152, 0.1447, 0.4083], ["O", 0.6226, 0.6244, 0.9852], ["Ba", 0.6241, 0.9822, 0.7838], ["Ba", 0.7936, 0.7166, 0.5454], ["Ba", 0.9857, 0.2599, 0.8961], ["O", 0.1138, 0.9519, 0.6204], ["O", 0.2189, 0.7181, 0.4253], ["Ba", 0.5108, 0.0093, 0.9564], ["Ba", 0.4755, 0.6649, 0.7958], ["Ba", 0.0963, 0.5116, 0.5199], ["O", 0.7908, 0.6313, 0.7648], ["O", 0.604, 0.597, 0.8992], ["Ba", 0.7446, 0.2629, 0.5231], ["O", 0.1192, 0.1251, 0.9822], ["Ge", 0.7712, 0.7368, 0.6334], ["Ba", 0.3783, 0.2804, 0.5719], ["Ba", 0.967, 0.2734, 0.4563], ["O", 0.9008, 0.3972, 0.5042], ["O", 0.8261, 0.9583, 0.8188], ["O", 0.2943, 0.2899, 0.4212], ["O", 0.9507, 0.3933, 0.8452], ["O", 0.5885, 0.0216, 0.5004], ["Ba", 0.4998, 0.277, 0.435], ["O", 0.4325, 0.8625, 0.7591], ["O", 0.5104, 0.9886, 0.7012], ["Ba", 0.7571, 0.2459, 0.9535], ["O", 0.4077, 0.124, 0.7504], ["O", 0.0046, 0.0772, 0.7872], ["O", 0.0915, 0.8655, 0.4821], ["Ba", 0.5331, 0.4476, 0.9416], ["O", 0.5447, 0.2314, 0.9641], ["Ba", 0.9584, 0.0212, 0.5003], ["Ba", 0.5921, 0.6007, 0.689], ["Ba", 0.1781, 0.7305, 0.8331], ["Ge", 0.7143, 0.5135, 0.7598], ["Ba", 0.9146, 0.9685, 0.6051], ["Ba", 0.3684, 0.9208, 0.8744], ["Ba", 0.1629, 0.1491, 0.6433], ["Ba", 0.4543, 0.5133, 0.5072], ["O", 0.7991, 0.6597, 0.67], ["Ge", 0.8291, 0.3452, 0.7047], ["O", 0.5266, 0.2468, 0.6193], ["O", 0.1487, 0.6439, 0.6488], ["O", 0.2862, 0.0428, 0.6924], ["O", 0.5718, 0.5348, 0.7553], ["Ba", 0.5601, 0.2968, 0.7498], ["O", 0.4734, 0.2088, 0.689], ["Ba", 0.2504, 0.9817, 0.7649]]}, "structure_after_r2scan": {"lattice_angstrom": [[12.272, 0.0, 0.0], [0.0, 12.272, 0.0], [0.0, 0.0, 39.837]], "sites_fractional": [["Ga", 0.0219, 0.0358, 0.3917], ["Ga", 0.2217, 0.2251, 0.3878], ["Ga", 0.9659, 0.4664, 0.3894], ["Ga", 0.2773, 0.7734, 0.3884], ["Ga", 0.4587, 0.956, 0.3734], ["Ga", 0.7593, 0.2721, 0.3849], ["Ga", 0.5275, 0.5317, 0.3933], ["Ga", 0.7317, 0.7214, 0.3892], ["Sb", 0.1199, 0.3731, 0.3484], ["Sb", 0.3681, 0.1276, 0.3465], ["Sb", 0.1253, 0.8823, 0.3497], ["Sb", 0.3802, 0.6255, 0.3487], ["Sb", 0.6202, 0.3872, 0.3472], ["Sb", 0.8779, 0.1296, 0.3473], ["Sb", 0.6326, 0.8684, 0.3472], ["Sb", 0.8739, 0.6197, 0.3484], ["Ga", 0.0007, 0.2506, 0.3084], ["Ga", 0.2469, 0.9977, 0.3083], ["Ga", 0.0011, 0.751, 0.3107], ["Ga", 0.2494, 0.4999, 0.3104], ["Ga", 0.5023, 0.2532, 0.3094], ["Ga", 0.7531, 0.0035, 0.3092], ["Ga", 0.5, 0.7483, 0.3086], ["Ga", 0.7502, 0.5015, 0.3085], ["Sb", 0.125, 0.125, 0.2695], ["Sb", 0.375, 0.375, 0.2695], ["Sb", 0.125, 0.625, 0.2695], ["Sb", 0.375, 0.875, 0.2695], ["Sb", 0.625, 0.125, 0.2695], ["Sb", 0.875, 0.375, 0.2695], ["Sb", 0.625, 0.625, 0.2695], ["Sb", 0.875, 0.875, 0.2695], ["Ga", 0.0, 0.0, 0.231], ["Ga", 0.25, 0.25, 0.231], ["Ga", 0.0, 0.5, 0.231], ["Ga", 0.25, 0.75, 0.231], ["Ga", 0.5, 0.0, 0.231], ["Ga", 0.75, 0.25, 0.231], ["Ga", 0.5, 0.5, 0.231], ["Ga", 0.75, 0.75, 0.231], ["Sb", 0.125, 0.375, 0.1925], ["Sb", 0.375, 0.125, 0.1925], ["Sb", 0.125, 0.875, 0.1925], ["Sb", 0.375, 0.625, 0.1925], ["Sb", 0.625, 0.375, 0.1925], ["Sb", 0.875, 0.125, 0.1925], ["Sb", 0.625, 0.875, 0.1925], ["Sb", 0.875, 0.625, 0.1925], ["Ga", 0.0, 0.25, 0.154], ["Ga", 0.25, 0.0, 0.154], ["Ga", 0.0, 0.75, 0.154], ["Ga", 0.25, 0.5, 0.154], ["Ga", 0.5, 0.25, 0.154], ["Ga", 0.75, 0.0, 0.154], ["Ga", 0.5, 0.75, 0.154], ["Ga", 0.75, 0.5, 0.154], ["Sb", 0.125, 0.125, 0.1155], ["Sb", 0.375, 0.375, 0.1155], ["Sb", 0.125, 0.625, 0.1155], ["Sb", 0.375, 0.875, 0.1155], ["Sb", 0.625, 0.125, 0.1155], ["Sb", 0.875, 0.375, 0.1155], ["Sb", 0.625, 0.625, 0.1155], ["Sb", 0.875, 0.875, 0.1155], ["Ga", 0.9992, 0.0012, 0.076], ["Ga", 0.2483, 0.252, 0.0767], ["Ga", 0.0033, 0.4964, 0.0755], ["Ga", 0.2504, 0.7493, 0.0756], ["Ga", 0.5039, 0.9955, 0.0758], ["Ga", 0.755, 0.2445, 0.0759], ["Ga", 0.4987, 0.5015, 0.0782], ["Ga", 0.751, 0.7491, 0.0768], ["Sb", 0.1315, 0.3756, 0.0355], ["Sb", 0.3705, 0.1215, 0.0391], ["Sb", 0.1236, 0.8768, 0.0371], ["Sb", 0.3806, 0.6237, 0.0381], ["Sb", 0.6205, 0.3724, 0.0416], ["Sb", 0.8793, 0.1229, 0.0347], ["Sb", 0.6315, 0.8721, 0.0365], ["Sb", 0.8697, 0.6184, 0.0383], ["Ga", 0.0292, 0.2311, 0.9957], ["Ga", 0.2276, 0.0297, 0.9971], ["Ga", 0.974, 0.7626, 0.0008], ["Ga", 0.2866, 0.4764, 0.9971], ["Ga", 0.4775, 0.2672, 0.0033], ["Ga", 0.7789, 0.9685, 0.9948], ["Ga", 0.5257, 0.7259, 0.9975], ["Ga", 0.7177, 0.5135, 0.0016], ["O", 0.7886, 0.7802, 0.4261], ["O", 0.1156, 0.4826, 0.5837], ["Ge", 0.6968, 0.9539, 0.5278], ["O", 0.7297, 0.4491, 0.7216], ["O", 0.9814, 0.8364, 0.781], ["O", 0.4715, 0.4716, 0.4306], ["Ba", 0.1232, 0.7109, 0.591], ["Ge", 0.5127, 0.8449, 0.7176], ["O", 0.7732, 0.8811, 0.4986], ["Ge", 0.4228, 0.0873, 0.7083], ["Ge", 0.9099, 0.96, 0.7842], ["Ge", 0.4658, 0.2919, 0.6544], ["O", 0.3292, 0.2956, 0.6419], ["O", 0.3531, 0.019, 0.5026], ["O", 0.9594, 0.0319, 0.8938], ["O", 0.9771, 0.2952, 0.9581], ["O", 0.8154, 0.1143, 0.6361], ["Ba", 0.6424, 0.439, 0.6087], ["O", 0.9599, 0.6741, 0.4983], ["Ba", 0.9874, 0.5178, 0.6427], ["O", 0.4817, 0.2158, 0.5042], ["Ge", 0.4742, 0.0774, 0.5172], ["O", 0.7505, 0.4578, 0.9605], ["Ba", 0.2531, 0.3729, 0.847], ["O", 0.0309, 0.7137, 0.9616], ["O", 0.2361, 0.7601, 0.8961], ["Ba", 0.2522, 0.9723, 0.5692], ["O", 0.4737, 0.0715, 0.5613], ["O", 0.825, 0.9747, 0.7483], ["O", 0.103, 0.4537, 0.8847], ["Ba", 0.6121, 0.7459, 0.4709], ["Ba", 0.2553, 0.7564, 0.9597], ["Ba", 0.7782, 0.6674, 0.9356], ["Ba", 0.6323, 0.0417, 0.6042], ["O", 0.7292, 0.0215, 0.9552], ["O", 0.7195, 0.4087, 0.7927], ["O", 0.6748, 0.6583, 0.6127], ["O", 0.5084, 0.426, 0.6619], ["O", 0.903, 0.7091, 0.6082], ["Ba", 0.0985, 0.0367, 0.8447], ["Ba", 0.8467, 0.7212, 0.8229], ["Ba", 0.265, 0.8189, 0.659], ["O", 0.4437, 0.7047, 0.5057], ["O", 0.4625, 0.4834, 0.5752], ["Ba", 0.5475, 0.212, 0.8637], ["O", 0.1851, 0.1944, 0.8759], ["O", 0.251, 0.5396, 0.9575], ["O", 0.214, 0.1687, 0.5836], ["Ge", 0.9862, 0.4938, 0.8614], ["O", 0.0724, 0.1899, 0.5086], ["O", 0.8889, 0.5436, 0.8911], ["O", 0.4485, 0.7594, 0.6894], ["O", 0.4649, 0.788, 0.9614], ["O", 0.8565, 0.3706, 0.4037], ["O", 0.1735, 0.7044, 0.5258], ["Ba", 0.046, 0.284, 0.5679], ["Ba", 0.0437, 0.5073, 0.9461], ["O", 0.0106, 0.5949, 0.8321], ["O", 0.8256, 0.1526, 0.4772], ["Ba", 0.7422, 0.0396, 0.6933], ["O", 0.6793, 0.5947, 0.5051], ["Ge", 0.0541, 0.7718, 0.5137], ["O", 0.767, 0.0555, 0.5504], ["Ge", 0.6163, 0.6988, 0.8697], ["Ba", 0.836, 0.2311, 0.7924], ["O", 0.2523, 0.9189, 0.8229], ["O", 0.7713, 0.864, 0.6436], ["O", 0.7894, 0.3401, 0.661], ["Ba", 0.2965, 0.5011, 0.6221], ["Ba", 0.3147, 0.2067, 0.9266], ["O", 0.0003, 0.8465, 0.548], ["Ba", 0.3033, 0.8203, 0.4782], ["O", 0.3791, 0.3655, 0.9847], ["O", 0.6365, 0.1668, 0.8024], ["Ge", 0.8532, 0.2517, 0.6304], ["O", 0.3228, 0.7898, 0.5999], ["O", 0.8783, 0.8639, 0.9821], ["O", 0.4688, 0.0737, 0.9003], ["O", 0.2649, 0.4209, 0.4902], ["O", 0.7534, 0.2259, 0.7258], ["Ba", 0.0373, 0.9484, 0.9427], ["O", 0.7214, 0.7869, 0.883], ["Ba", 0.7637, 0.0032, 0.884], ["Ba", 0.7281, 0.4382, 0.8592], ["Ba", 0.2497, 0.4938, 0.4314], ["O", 0.8113, 0.3024, 0.5908], ["O", 0.4902, 0.7595, 0.8612], ["Ba", 0.4905, 0.7187, 0.5716], ["O", 0.6463, 0.864, 0.5582], ["O", 0.3827, 0.8747, 0.4022], ["O", 0.3185, 0.5752, 0.832], ["Ba", 0.8507, 0.7618, 0.7245], ["Ba", 0.0018, 0.7654, 0.4311], ["O", 0.2771, 0.9793, 0.9569], ["O", 0.6727, 0.1946, 0.4121], ["O", 0.954, 0.9786, 0.4269], ["Ba", 0.3679, 0.5962, 0.8922], ["O", 0.9954, 0.2673, 0.6332], ["Ba", 0.751, 0.0126, 0.4384], ["O", 0.6493, 0.8134, 0.7242], ["O", 0.413, 0.3625, 0.8895], ["O", 0.023, 0.5164, 0.4281], ["O", 0.6276, 0.6309, 0.4069], ["Ba", 0.8269, 0.5324, 0.4651], ["O", 0.7329, 0.2384, 0.8906], ["O", 0.6545, 0.6341, 0.832], ["Ba", 0.2525, 0.2089, 0.4842], ["O", 0.1141, 0.1421, 0.4062], ["O", 0.6223, 0.6189, 0.9847], ["Ba", 0.6276, 0.98, 0.7818], ["Ba", 0.7996, 0.705, 0.5466], ["Ba", 0.9874, 0.2459, 0.8952], ["O", 0.1259, 0.9474, 0.6227], ["O", 0.2209, 0.713, 0.4252], ["Ba", 0.5127, 0.001, 0.9575], ["Ba", 0.4713, 0.6647, 0.7971], ["Ba", 0.0982, 0.5026, 0.5177], ["O", 0.7904, 0.6255, 0.7666], ["O", 0.603, 0.5916, 0.8996], ["Ba", 0.757, 0.2601, 0.5243], ["O", 0.1193, 0.1206, 0.9805], ["Ge", 0.7844, 0.7229, 0.6341], ["Ba", 0.39, 0.2671, 0.574], ["Ba", 0.9735, 0.2691, 0.4562], ["O", 0.9032, 0.3945, 0.5029], ["O", 0.814, 0.9481, 0.8181], ["O", 0.2961, 0.2811, 0.4223], ["O", 0.93, 0.3726, 0.8442], ["O", 0.5904, 0.0068, 0.5004], ["Ba", 0.5011, 0.2695, 0.437], ["O", 0.4448, 0.8538, 0.7567], ["O", 0.5281, 0.9864, 0.7017], ["Ba", 0.756, 0.2404, 0.9544], ["O", 0.4209, 0.1143, 0.7513], ["O", 0.993, 0.0749, 0.7908], ["O", 0.0913, 0.8622, 0.4817], ["Ba", 0.5334, 0.4411, 0.9423], ["O", 0.542, 0.2251, 0.9645], ["Ba", 0.9614, 0.0176, 0.5023], ["Ba", 0.5987, 0.5965, 0.69], ["Ba", 0.1725, 0.7192, 0.8344], ["Ge", 0.7079, 0.5119, 0.7628], ["Ba", 0.9306, 0.9431, 0.6057], ["Ba", 0.3624, 0.9128, 0.8775], ["Ba", 0.1721, 0.1464, 0.6461], ["Ba", 0.4613, 0.5051, 0.5087], ["O", 0.8102, 0.6452, 0.6707], ["Ge", 0.8263, 0.3409, 0.7076], ["O", 0.542, 0.2357, 0.6212], ["O", 0.1582, 0.628, 0.6495], ["O", 0.3014, 0.0372, 0.6925], ["O", 0.5675, 0.5365, 0.756], ["Ba", 0.5676, 0.2911, 0.7527], ["O", 0.4845, 0.2076, 0.6912], ["Ba", 0.2681, 0.9675, 0.7644]]}, "definitions": "The barrier for holes is the channel's valence edge less the insulator's, and that for electrons is the insulator's conduction edge less the channel's. By our own rule, the glass's valence edge passes over one filled level for every 20 anions, which in oxides usually puts it 0.2 to 0.7 eV under the highest, and with nitrogen can put it further. Its conduction edge passes over up to as many empty levels that are spread over fewer than ten atoms.", "run_times": ["r²SCAN and HSE06 on the channel's crystal in our DFT code (8 atoms): 64 s on 16 vCPUs (AMD EPYC).", "melt, quench and vibrations of the glass with PET-MAD, 6 runs (99 atoms): 1,692 to 2,263 s each on 4 vCPUs (AMD EPYC).", "r²SCAN relaxation of the glass in our DFT code, 6 runs (99 atoms): 200 to 810 s each on 16 vCPUs (AMD EPYC, Intel Xeon).", "levels of the glass in our DFT code, once with HSE06 and twice with dielectric-dependent PBE0, 6 runs (99 atoms): 395 to 1,035 s each on 16 vCPUs (AMD EPYC, Intel Xeon).", "melt and quench of the insulator on the channel with PET-MAD, 10 runs (243 atoms): 666 to 3,093 s each on 16 vCPUs (AMD EPYC, Intel Xeon).", "r²SCAN relaxation of the stack in our DFT code, 10 runs (243 atoms): 465 to 885 s each on 16 vCPUs (AMD EPYC, Intel Xeon)."]}